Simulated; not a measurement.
{"formula": "CaBiO3", "space_group": "R3", "property": "lattice thermal conductivity", "of": {"temperature_K": 600}, "method": {"name": "the phonons' Boltzmann equation with three-phonon, four-phonon and isotope scattering, and wave-like tunnelling between branches, on forces from r²SCAN", "program": "The DFT code, phono3py 4.13 and FourPhonon 1.3, with our own scripts for the force constants", "known_error": "In our test of r²SCAN near 300 K on 7 crystals with such strongly damped phonons, it was typically a factor of 1.4 from the measured value, and mostly too low."}, "notes": ["The crystal is taken as perfectly ordered, and any mixing of its elements on one kind of site, as in a solid solution, would usually lower the conductivity, and greatly if their masses differ widely.", "The conductivity is a mean over directions, for the perfect lattice as it is at 0 K, whether or not that survives to this temperature.", "The force constants were fitted to the forces in 142 randomly displaced supercells, with Born charges found by perturbation theory with r²SCAN.", "The strongest bonds set the cubic forces' share, which says little of a loosely held atom.", "The carriers' medians are weighted by the heat that each mode carries, and that of the free path needn't be the product of the other two. These medians follow whichever modes still carry the heat, so more scattering can raise them.", "Branches are counted from the lowest at each wavevector.", "The phonons' mesh has 1,089 wavevectors, and a listed mode's share of the heat is that of all its equivalent wavevectors together. The modes nearest Γ also stand for the longer waves that the mesh misses, so their shares, and those of the lowest frequencies, depend on the mesh.", "Tunnelling between branches is in the conductivity, and is left out of the shares of the heat and of the medians.", "An element's sites are numbered in the order in which the structure lists them.", "Wavevectors q are in the reciprocal axes of the conventional cell.", "The vibrations are calculated without spin–orbit coupling, which can shift them with such heavy atoms.", "The remaining notes are on the crystal's structure and ground state.", "The gap in r²SCAN is typically 20 to 30% too narrow, by our tests."], "caution": "Some of these results are doubtful; see the notes after them.", "structure": {"cell": {"a": 5.853, "c": 15.031}, "sites": [["Ca", "3a", 0, 0, 0], ["Ca", "3a", 0, 0, 0.2766], ["Bi", "3a", 0, 0, 0.4905], ["Bi", "3a", 0, 0, 0.78], ["O", "9b", 0.0572, 0.7138, 0.5566], ["O", "9b", 0.0695, 0.3779, 0.0656]], "relaxed_in": "r²SCAN", "starting_structure": "a calculated one from the Open Quantum Materials Database"}, "values": {"conductivity_W_per_m_K": 2.1, "conductivity_by_axis_W_per_m_K": {"a": 2.2, "b": 2.2, "c": 1.9}, "isotopically_pure_conductivity_W_per_m_K": 2.1, "conductivity_in_100_nm_grains_W_per_m_K": 1.7, "conductivity_by_axis_within_one_100_nm_grain_W_per_m_K": {"a": 1.8, "b": 1.8, "c": 1.4}, "frequency_below_which_heat_is_carried_in_100_nm_grains_cm-1": {"50%": 48, "90%": 182}, "percent_of_heat_by_the_lowest_three_branches_in_100_nm_grains": 77, "lattice_thermal_diffusivity_mm2_per_s": 0.78, "isochoric_heat_capacity_MJ_per_m3_K": 2.65, "heat_carriers": {"median_free_path_nm": 23, "median_speed_km_per_s": 2.4, "median_lifetime_ps": 8.2, "percent_of_heat_capacity_that_carries_half_the_heat": 0.37}, "frequency_below_which_heat_is_carried_cm-1": {"50%": 43, "90%": 162}, "percent_of_heat_by_frequency_cm-1": {"0 to 25": 16, "25 to 50": 46, "50 to 75": 18, "75 to 100": 3, "100 to 125": 1, "125 to 150": 3, "150 to 175": 4, "175 to 200": 2, "200 to 225": 1, "over 225": 5}, "percent_of_heat_by_branch": {"1": 25, "2": 30, "3": 29, "4": 0, "5": 1, "6": 1, "7 to 30": 14}, "modes_that_carry_the_most_heat": [{"branch": 3, "at": "q = (1/11, 0, 0)", "equivalent_wavevectors": 6, "frequency_cm-1": 32, "speed_km_per_s": 5.2, "lifetime_ps": 20, "percent_of_heat": 8.9}, {"branch": 1, "at": "q = (1/11, 0, 0)", "equivalent_wavevectors": 6, "frequency_cm-1": 15, "speed_km_per_s": 2.5, "lifetime_ps": 41, "percent_of_heat": 4.3}, {"branch": 3, "at": "q = (0, 0, 1/3)", "equivalent_wavevectors": 2, "frequency_cm-1": 33, "speed_km_per_s": 4.2, "lifetime_ps": 27, "percent_of_heat": 3.8}, {"branch": 2, "at": "q = (1/11, 0, 0)", "equivalent_wavevectors": 6, "frequency_cm-1": 16, "speed_km_per_s": 2.7, "lifetime_ps": 30, "percent_of_heat": 3.5}, {"branch": 1, "at": "q = (0, 1/11, 1/3)", "equivalent_wavevectors": 6, "frequency_cm-1": 24, "speed_km_per_s": 2.6, "lifetime_ps": 29, "percent_of_heat": 3.5}, {"branch": 2, "at": "q = (0, 1/11, 1/3)", "equivalent_wavevectors": 6, "frequency_cm-1": 26, "speed_km_per_s": 2.5, "lifetime_ps": 28, "percent_of_heat": 3.1}, {"branch": 3, "at": "q = (1/11, 0, 1/3)", "equivalent_wavevectors": 6, "frequency_cm-1": 45, "speed_km_per_s": 4.3, "lifetime_ps": 8.8, "percent_of_heat": 3.0}, {"branch": 3, "at": "q = (0, 1/11, 1/3)", "equivalent_wavevectors": 6, "frequency_cm-1": 45, "speed_km_per_s": 4.3, "lifetime_ps": 8.2, "percent_of_heat": 2.7}], "heat_capacity_weighted_anharmonic_linewidth_percent_of_frequency": 7.9, "cubic_forces_at_classical_thermal_displacements_percent_of_harmonic": 23, "four_phonon_percent_of_heat_carrying_phonons_scattering": 11, "tunnelling_percent_of_conductivity": 30}, "ground_state": {"method": "r²SCAN", "program": "dft", "energy_above_hull_meV_per_atom": 12, "magnetic_order": "none"}, "notes_on_the_results": {"notes": ["The conductivity would be 8% higher without four-phonon scattering, and unchanged in the relaxation-time approximation.", "Our own correction for the longest sound waves, which phono3py's mesh samples poorly, gives 12% of the conductivity.", "The grains' walls are taken to scatter every phonon. The conductivity in grains includes 0.62 W/(m K) of tunnelling, which was calculated again with the walls' scattering added to the modes' widths. The values by axis within one grain include tunnelling.", "Tunnelling isn't calculated again for the mean values without four-phonon scattering and with one isotope of each element, but is held at 0.62 W/(m K).", "By the fitted force constants, the lowest optical mode at Γ is 102 cm⁻¹, moving the atoms mostly along c, with 95% of its kinetic energy on Bi (58% on Bi2 and 37% on Bi1); and the lowest mode of the waves that double the cell, at q = (1/2, 0, 1/2), is 58 cm⁻¹, with 74% of its kinetic energy on Bi (44% on Bi2 and 31% on Bi1) and 19% on O (13% on O2). A mode can be low because its atoms are heavy, so these shares needn't show which atom is held most loosely.", "At 600 K its phonons are strongly damped. Heat then also shifts their frequencies, which is left out, and can change the value by a third or more.", "A separate calculation of its harmonic spectrum, by frozen waves, found no imaginary mode at its own wavevectors.", "The remaining notes are on the crystal's structure and ground state.", "Another structure of this formula, one from OQMD in space group R3 too but with its atoms arranged differently, lies 12 meV per atom below the crystal."]}, "run_times": {"this_property": ["Drawing of randomly displaced supercells: 2 s on 4 vCPUs (AMD EPYC).", "r²SCAN single point, 120 runs: from 10 s (30 atoms, 6 k-points) to 37 s (50 atoms, 6 k-points) on 4 vCPUs, summing to 42 min.", "r²SCAN single point, 26 runs: from 10 s (50 atoms, 2×2×2 k-mesh) to 21 s (50 atoms, 12 k-points) on 16 vCPUs (AMD EPYC), summing to 5.1 min.", "r²SCAN DFPT permittivity and Born charges with their ground state (10 atoms, 100 k-points, further k-points of its own for the field's response): 9 s on 16 vCPUs (AMD EPYC).", "phono3py and FourPhonon, phonon Boltzmann transport with three-phonon scattering and randomly sampled four-phonon processes, after a fit of force constants to given forces (10 atoms, 1,089 three-phonon q-points): 3.8 min on 16 vCPUs (Intel Xeon).", "Together these used 5.2 vCPU-hours."]}}